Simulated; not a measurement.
{"material": "amorphous Zr₀.₈Dy₀.₂O₁.₉ on GaN", "family": "amorphous insulators on GaN and silicon carbide", "design": {"channel": "GaN", "host": "Zr", "guest": "Dy", "share": 0.2, "nitrogen": 0}, "what": "one periodic stack of partly crystallised Zr₀.₈Dy₀.₂O₁.₉ and GaN(0001), with two interfaces", "formula": "Dy8Ga120Zr32H18N120O85", "method": "Quenched from the melt with the learned potential PET-MAD, and partly relaxed in r²SCAN (our DFT code) with the channel's inner planes held. The barriers use this stack's line-up, HSE06 edges for the channel, and dielectric-dependent PBE0 edges for the vibrating glass. The channel is two mirrored halves, whose backs are capped with hydrogen and face each other across a gap.", "check_against_measurements": {"summary": "Barriers for holes were compared with 18 photoemission values from three groups, mostly of simple oxides on GaN. A change of insulator within one group's values was 0.63 eV off, against 1.03 eV for predicting no change, but among the metal oxides alone it was hardly better than predicting no change. Barriers for electrons failed the same check (1.6 eV off, no better than no change), and oxynitrides, the interface's own dipole and the other properties are unchecked.", "properties": {"barrier for holes": {"bar": "missed, with an error in a change of 0.63 eV, where 0.5 was allowed and predicting no change gives 1.03", "least_change_taken_as_resolved": "0.65 eV"}}, "failed": {"barrier for electrons": "an error in a change of 1.63 eV, against a bar of 0.50 and 1.60 for predicting no change"}}, "known_limit": "Against 12 measured cases on GaN and SiC, ten of this method's conduction edges were within about 0.8 eV, as often high as low. MgO's was about 3 eV too low, and that of an oxide of Al and Ti 1.5 eV too high. So a change in the barrier for electrons between insulators was no better than predicting none. Where our DFT code holds a lanthanide's 4f shell in the core, it uses pslibrary's PAW files with an added f projector. That projector was set by agreement with VASP, so a repeat in VASP isn't wholly independent.", "caveats": ["The learned potential treated Dy as Y. DFT has Dy with its 4f shell in the core, so the edges leave out any 4f levels.", "By our own rule, a cell is partly crystallised if its cations' strongest Bragg peak is over half a perfect crystal's. Glassy ones have 0.15 to 0.4 of it, and some lie between.", "The hybrid's gaps of these glasses can miss those of real films by about 2 eV either way. Silica's is 9.9 eV against a measured 8.9 (Afanas'ev and Stesmans, 2000), and MgO's barriers on GaN are 2.3 eV for holes and 0.1 for electrons, against a measured 1.2 and 2.8 (Supardan and colleagues, 2019)."], "against_photoemission": "This very pair wasn't compared. In the check's ZrO₂ on GaN, the insulator's conduction edge over the channel's valence edge is 0.32 eV below one group's measured value, and the barrier for holes is 0.75 eV above one group's measured value. This design may miss by another amount.", "quench_ps": 13.8, "partly_crystallised": true, "strongest_bragg_peak_of_the_cations": 0.513, "barriers_ev": {"electrons": 1.312, "holes": 1.106}, "r2scan_gap_at_one_k_point_ev": 2.188, "largest_force_left_ev_angstrom": 0.073, "structure_from_learned_potential": {"lattice_angstrom": [[9.567, 5.524, 0.0], [-9.567, 5.524, 0.0], [0.0, 0.0, 46.903]], "sites_fractional": [["Ga", 0.9969, 0.5014, 0.5996], ["Ga", 0.1636, 0.8384, 0.5989], ["Ga", 0.9994, 0.0027, 0.5995], ["Ga", 0.1652, 0.3361, 0.5994], ["Ga", 0.3283, 0.6667, 0.5985], ["Ga", 0.3285, 0.1651, 0.5952], ["Ga", 0.4979, 0.506, 0.5983], ["Ga", 0.668, 0.8357, 0.598], ["Ga", 0.4975, 0.0009, 0.597], ["Ga", 0.6655, 0.3343, 0.5961], ["Ga", 0.8307, 0.6678, 0.5985], ["Ga", 0.8324, 0.1726, 0.5985], ["N", 0.1622, 0.6696, 0.5853], ["N", 0.3316, 0.9999, 0.5835], ["N", 0.1624, 0.1689, 0.5846], ["N", 0.3306, 0.5024, 0.5847], ["N", 0.498, 0.8319, 0.5849], ["N", 0.4975, 0.3363, 0.5845], ["N", 0.6648, 0.6688, 0.5843], ["N", 0.8345, 0.0054, 0.5851], ["N", 0.6637, 0.1668, 0.5837], ["N", 0.8326, 0.5025, 0.5847], ["N", 0.9977, 0.8359, 0.5848], ["N", 0.999, 0.3366, 0.5849], ["Ga", 0.1658, 0.667, 0.5434], ["Ga", 0.333, 0.9992, 0.5423], ["Ga", 0.165, 0.167, 0.5429], ["Ga", 0.3329, 0.5002, 0.5431], ["Ga", 0.4997, 0.8325, 0.5431], ["Ga", 0.4999, 0.3342, 0.5427], ["Ga", 0.6665, 0.6669, 0.5429], ["Ga", 0.834, 0.001, 0.5433], ["Ga", 0.6665, 0.1663, 0.5424], ["Ga", 0.8343, 0.501, 0.543], ["Ga", 0.0, 0.8339, 0.5432], ["Ga", 0.0, 0.3339, 0.5433], ["N", 0.0, 0.5, 0.5292], ["N", 0.1667, 0.8333, 0.5292], ["N", 0.0, 0.0, 0.5292], ["N", 0.1667, 0.3333, 0.5292], ["N", 0.3333, 0.6667, 0.5292], ["N", 0.3333, 0.1667, 0.5292], ["N", 0.5, 0.5, 0.5292], ["N", 0.6667, 0.8333, 0.5292], ["N", 0.5, 0.0, 0.5292], ["N", 0.6667, 0.3333, 0.5292], ["N", 0.8333, 0.6667, 0.5292], ["N", 0.8333, 0.1667, 0.5292], ["Ga", 0.0, 0.5, 0.4875], ["Ga", 0.1667, 0.8333, 0.4875], ["Ga", 0.0, 0.0, 0.4875], ["Ga", 0.1667, 0.3333, 0.4875], ["Ga", 0.3333, 0.6667, 0.4875], ["Ga", 0.3333, 0.1667, 0.4875], ["Ga", 0.5, 0.5, 0.4875], ["Ga", 0.6667, 0.8333, 0.4875], ["Ga", 0.5, 0.0, 0.4875], ["Ga", 0.6667, 0.3333, 0.4875], ["Ga", 0.8333, 0.6667, 0.4875], ["Ga", 0.8333, 0.1667, 0.4875], ["N", 0.1667, 0.6667, 0.4738], ["N", 0.3333, 1.0, 0.4738], ["N", 0.1667, 0.1667, 0.4738], ["N", 0.3333, 0.5, 0.4738], ["N", 0.5, 0.8333, 0.4738], ["N", 0.5, 0.3333, 0.4738], ["N", 0.6667, 0.6667, 0.4738], ["N", 0.8333, 1.0, 0.4738], ["N", 0.6667, 0.1667, 0.4738], ["N", 0.8333, 0.5, 0.4738], ["N", 0.0, 0.8333, 0.4738], ["N", 1.0, 0.3333, 0.4738], ["Ga", 0.1667, 0.6667, 0.4321], ["Ga", 0.3333, 1.0, 0.4321], ["Ga", 0.1667, 0.1667, 0.4321], ["Ga", 0.3333, 0.5, 0.4321], ["Ga", 0.5, 0.8333, 0.4321], ["Ga", 0.5, 0.3333, 0.4321], ["Ga", 0.6667, 0.6667, 0.4321], ["Ga", 0.8333, 1.0, 0.4321], ["Ga", 0.6667, 0.1667, 0.4321], ["Ga", 0.8333, 0.5, 0.4321], ["Ga", 0.0, 0.8333, 0.4321], ["Ga", 1.0, 0.3333, 0.4321], ["N", 0.0, 0.5, 0.4184], ["N", 0.1667, 0.8333, 0.4184], ["N", 0.0, 0.0, 0.4184], ["N", 0.1667, 0.3333, 0.4184], ["N", 0.3333, 0.6667, 0.4184], ["N", 0.3333, 0.1667, 0.4184], ["N", 0.5, 0.5, 0.4184], ["N", 0.6667, 0.8333, 0.4184], ["N", 0.5, 0.0, 0.4184], ["N", 0.6667, 0.3333, 0.4184], ["N", 0.8333, 0.6667, 0.4184], ["N", 0.8333, 0.1667, 0.4184], ["Ga", 0.0, 0.5, 0.3767], ["Ga", 0.1667, 0.8333, 0.3767], ["Ga", 0.0, 0.0, 0.3767], ["Ga", 0.1667, 0.3333, 0.3767], ["Ga", 0.3333, 0.6667, 0.3767], ["Ga", 0.3333, 0.1667, 0.3767], ["Ga", 0.5, 0.5, 0.3767], ["Ga", 0.6667, 0.8333, 0.3767], ["Ga", 0.5, 0.0, 0.3767], ["Ga", 0.6667, 0.3333, 0.3767], ["Ga", 0.8333, 0.6667, 0.3767], ["Ga", 0.8333, 0.1667, 0.3767], ["N", 0.1667, 0.6667, 0.3631], ["N", 0.3333, 1.0, 0.3631], ["N", 0.1667, 0.1667, 0.3631], ["N", 0.3333, 0.5, 0.3631], ["N", 0.5, 0.8333, 0.3631], ["N", 0.5, 0.3333, 0.3631], ["N", 0.6667, 0.6667, 0.3631], ["N", 0.8333, 1.0, 0.3631], ["N", 0.6667, 0.1667, 0.3631], ["N", 0.8333, 0.5, 0.3631], ["N", 0.0, 0.8333, 0.3631], ["N", 1.0, 0.3333, 0.3631], ["H", 0.3333, 1.0, 0.3413], ["H", 0.1667, 0.1667, 0.3413], ["H", 0.3333, 0.5, 0.3413], ["H", 0.5, 0.8333, 0.3413], ["H", 0.6667, 0.6667, 0.3413], ["H", 0.6667, 0.1667, 0.3413], ["H", 0.8333, 0.5, 0.3413], ["H", 0.0, 0.8333, 0.3413], ["H", 1.0, 0.3333, 0.3413], ["Ga", 0.0079, 0.4973, 0.9991], ["Ga", 0.1699, 0.8313, 0.0007], ["Ga", 0.007, 0.0014, 0.0011], ["Ga", 0.1781, 0.3329, 0.0012], ["Ga", 0.3377, 0.6633, 0.9989], ["Ga", 0.339, 0.1633, 0.0011], ["Ga", 0.5075, 0.5022, 0.9993], ["Ga", 0.6734, 0.8357, 0.9981], ["Ga", 0.5055, 0.001, 0.0006], ["Ga", 0.6695, 0.3346, 0.0022], ["Ga", 0.8386, 0.6675, 0.0017], ["Ga", 0.8362, 0.1688, 0.0016], ["N", 0.1723, 0.6656, 0.0131], ["N", 0.337, 0.9961, 0.0144], ["N", 0.1726, 0.1648, 0.0146], ["N", 0.3417, 0.5019, 0.0142], ["N", 0.5042, 0.8325, 0.0125], ["N", 0.502, 0.3345, 0.014], ["N", 0.6728, 0.6701, 0.0138], ["N", 0.838, 0.001, 0.0133], ["N", 0.6693, 0.1676, 0.0148], ["N", 0.8414, 0.5003, 0.0135], ["N", 0.0049, 0.834, 0.0142], ["N", 0.0071, 0.3309, 0.0139], ["Ga", 0.1677, 0.6664, 0.0549], ["Ga", 0.3338, 0.9994, 0.0556], ["Ga", 0.1674, 0.1665, 0.0558], ["Ga", 0.3349, 0.5008, 0.0554], ["Ga", 0.5005, 0.8328, 0.0546], ["Ga", 0.4998, 0.3339, 0.0555], ["Ga", 0.667, 0.6673, 0.0552], ["Ga", 0.8334, 0.9994, 0.0551], ["Ga", 0.6666, 0.1664, 0.056], ["Ga", 0.8351, 0.5002, 0.0554], ["Ga", 0.0009, 0.8336, 0.0557], ["Ga", 0.0011, 0.3333, 0.0554], ["N", 0.0, 0.5, 0.069], ["N", 0.1667, 0.8333, 0.069], ["N", 0.0, 0.0, 0.069], ["N", 0.1667, 0.3333, 0.069], ["N", 0.3333, 0.6667, 0.069], ["N", 0.3333, 0.1667, 0.069], ["N", 0.5, 0.5, 0.069], ["N", 0.6667, 0.8333, 0.069], ["N", 0.5, 0.0, 0.069], ["N", 0.6667, 0.3333, 0.069], ["N", 0.8333, 0.6667, 0.069], ["N", 0.8333, 0.1667, 0.069], ["Ga", 0.0, 0.5, 0.1107], ["Ga", 0.1667, 0.8333, 0.1107], ["Ga", 0.0, 0.0, 0.1107], ["Ga", 0.1667, 0.3333, 0.1107], ["Ga", 0.3333, 0.6667, 0.1107], ["Ga", 0.3333, 0.1667, 0.1107], ["Ga", 0.5, 0.5, 0.1107], ["Ga", 0.6667, 0.8333, 0.1107], ["Ga", 0.5, 0.0, 0.1107], ["Ga", 0.6667, 0.3333, 0.1107], ["Ga", 0.8333, 0.6667, 0.1107], ["Ga", 0.8333, 0.1667, 0.1107], ["N", 0.1667, 0.6667, 0.1244], ["N", 0.3333, 1.0, 0.1244], ["N", 0.1667, 0.1667, 0.1244], ["N", 0.3333, 0.5, 0.1244], ["N", 0.5, 0.8333, 0.1244], ["N", 0.5, 0.3333, 0.1244], ["N", 0.6667, 0.6667, 0.1244], ["N", 0.8333, 1.0, 0.1244], ["N", 0.6667, 0.1667, 0.1244], ["N", 0.8333, 0.5, 0.1244], ["N", 0.0, 0.8333, 0.1244], ["N", 1.0, 0.3333, 0.1244], ["Ga", 0.1667, 0.6667, 0.1661], ["Ga", 0.3333, 1.0, 0.1661], ["Ga", 0.1667, 0.1667, 0.1661], ["Ga", 0.3333, 0.5, 0.1661], ["Ga", 0.5, 0.8333, 0.1661], ["Ga", 0.5, 0.3333, 0.1661], ["Ga", 0.6667, 0.6667, 0.1661], ["Ga", 0.8333, 1.0, 0.1661], ["Ga", 0.6667, 0.1667, 0.1661], ["Ga", 0.8333, 0.5, 0.1661], ["Ga", 0.0, 0.8333, 0.1661], ["Ga", 1.0, 0.3333, 0.1661], ["N", 0.0, 0.5, 0.1798], ["N", 0.1667, 0.8333, 0.1798], ["N", 0.0, 0.0, 0.1798], ["N", 0.1667, 0.3333, 0.1798], ["N", 0.3333, 0.6667, 0.1798], ["N", 0.3333, 0.1667, 0.1798], ["N", 0.5, 0.5, 0.1798], ["N", 0.6667, 0.8333, 0.1798], ["N", 0.5, 0.0, 0.1798], ["N", 0.6667, 0.3333, 0.1798], ["N", 0.8333, 0.6667, 0.1798], ["N", 0.8333, 0.1667, 0.1798], ["Ga", 0.0, 0.5, 0.2215], ["Ga", 0.1667, 0.8333, 0.2215], ["Ga", 0.0, 0.0, 0.2215], ["Ga", 0.1667, 0.3333, 0.2215], ["Ga", 0.3333, 0.6667, 0.2215], ["Ga", 0.3333, 0.1667, 0.2215], ["Ga", 0.5, 0.5, 0.2215], ["Ga", 0.6667, 0.8333, 0.2215], ["Ga", 0.5, 0.0, 0.2215], ["Ga", 0.6667, 0.3333, 0.2215], ["Ga", 0.8333, 0.6667, 0.2215], ["Ga", 0.8333, 0.1667, 0.2215], ["N", 0.1667, 0.6667, 0.2351], ["N", 0.3333, 1.0, 0.2351], ["N", 0.1667, 0.1667, 0.2351], ["N", 0.3333, 0.5, 0.2351], ["N", 0.5, 0.8333, 0.2351], ["N", 0.5, 0.3333, 0.2351], ["N", 0.6667, 0.6667, 0.2351], ["N", 0.8333, 1.0, 0.2351], ["N", 0.6667, 0.1667, 0.2351], ["N", 0.8333, 0.5, 0.2351], ["N", 0.0, 0.8333, 0.2351], ["N", 1.0, 0.3333, 0.2351], ["H", 0.3333, 1.0, 0.2569], ["H", 0.1667, 0.1667, 0.2569], ["H", 0.3333, 0.5, 0.2569], ["H", 0.5, 0.8333, 0.2569], ["H", 0.6667, 0.6667, 0.2569], ["H", 0.6667, 0.1667, 0.2569], ["H", 0.8333, 0.5, 0.2569], ["H", 0.0, 0.8333, 0.2569], ["H", 1.0, 0.3333, 0.2569], ["O", 0.0881, 0.4859, 0.8992], ["Zr", 0.8785, 0.0609, 0.9344], ["Zr", 0.7021, 0.5261, 0.7153], ["O", 0.8709, 0.5408, 0.6922], ["Dy", 0.9208, 0.5015, 0.8816], ["O", 0.5934, 0.8073, 0.9004], ["O", 0.3876, 0.1774, 0.7423], ["O", 0.8654, 0.6575, 0.7406], ["O", 0.9112, 0.3627, 0.7863], ["O", 0.8245, 0.6819, 0.6371], ["O", 0.7486, 0.3747, 0.9129], ["O", 0.0678, 0.1847, 0.8139], ["O", 0.5537, 0.5328, 0.9605], ["Zr", 0.0783, 0.8105, 0.8284], ["Dy", 0.4105, 0.1483, 0.8709], ["O", 0.8045, 0.3855, 0.8441], ["Zr", 0.8097, 0.3651, 0.6667], ["O", 0.7548, 0.1024, 0.9082], ["Zr", 0.4093, 0.9263, 0.8172], ["Zr", 0.272, 0.3166, 0.817], ["O", 0.0921, 0.6647, 0.8538], ["Zr", 0.6878, 0.487, 0.8294], ["O", 0.6154, 0.5817, 0.9083], ["O", 0.3342, 0.1373, 0.9624], ["O", 0.1333, 0.1574, 0.7586], ["O", 0.8491, 0.1062, 0.7461], ["O", 0.4116, 0.7713, 0.7911], ["Zr", 0.337, 0.9392, 0.9339], ["O", 0.6269, 0.6199, 0.8499], ["O", 0.9402, 0.8528, 0.8485], ["Dy", 0.5077, 0.6695, 0.816], ["Dy", 0.2646, 0.3029, 0.7221], ["Zr", 0.4958, 0.6807, 0.7], ["O", 0.3505, 0.5335, 0.9076], ["O", 0.4918, 0.4977, 0.6378], ["O", 0.3231, 0.794, 0.9097], ["O", 0.4941, 0.9801, 0.6365], ["O", 0.8851, 0.621, 0.8078], ["O", 0.5147, 0.4719, 0.8029], ["Zr", 0.6683, 0.1904, 0.9355], ["Zr", 0.9261, 0.1687, 0.7064], ["Zr", 0.6695, 0.0089, 0.6594], ["O", 0.0872, 0.1447, 0.6953], ["O", 0.854, 0.6722, 0.9618], ["O", 0.1921, 0.99, 0.9158], ["Zr", 0.1954, 0.02, 0.7695], ["Zr", 0.7375, 0.2245, 0.8146], ["Dy", 0.6304, 0.946, 0.764], ["O", 0.3433, 0.1984, 0.7966], ["O", 0.8994, 0.9134, 0.9138], ["O", 0.6972, 0.1678, 0.6887], ["O", 0.1795, 0.684, 0.6894], ["O", 0.4946, 0.8415, 0.682], ["O", 0.6979, 0.3896, 0.7471], ["O", 0.7676, 0.9596, 0.8563], ["O", 0.8138, 0.1651, 0.9621], ["Zr", 0.3157, 0.8346, 0.6609], ["Zr", 0.4841, 0.3335, 0.6537], ["O", 0.3462, 0.6357, 0.9595], ["O", 0.2289, 0.3374, 0.9631], ["Zr", 0.5205, 0.6751, 0.9354], ["O", 0.6123, 0.3478, 0.6892], ["O", 0.1581, 0.8949, 0.7371], ["O", 0.4569, 0.8147, 0.8482], ["O", 0.3448, 0.2388, 0.6859], ["Zr", 0.1539, 0.486, 0.6632], ["O", 0.5106, 0.0187, 0.9609], ["Zr", 0.4959, 0.1331, 0.7106], ["Zr", 0.5118, 0.3383, 0.7695], ["Zr", 0.8857, 0.9677, 0.8182], ["Zr", 0.0115, 0.2461, 0.7736], ["O", 0.5701, 0.3716, 0.8625], ["O", 0.6765, 0.676, 0.6926], ["O", 0.6963, 0.859, 0.6373], ["O", 0.6588, 0.3464, 0.7987], ["O", 0.1674, 0.3554, 0.6382], ["O", 0.0267, 0.9286, 0.7971], ["Zr", 0.4428, 0.4526, 0.877], ["Zr", 0.0475, 0.7253, 0.714], ["O", 0.1854, 0.8727, 0.638], ["O", 0.8056, 0.1812, 0.6374], ["O", 0.6583, 0.335, 0.6359], ["O", 0.6778, 0.8446, 0.9584], ["O", 0.2392, 0.4418, 0.7874], ["O", 0.3233, 0.164, 0.6348], ["Zr", 0.2322, 0.1884, 0.935], ["O", 0.0422, 0.4793, 0.9615], ["O", 0.5307, 0.021, 0.735], ["O", 0.0154, 0.8574, 0.6861], ["O", 0.0932, 0.3496, 0.7365], ["O", 0.802, 0.9808, 0.6866], ["O", 0.9744, 0.3497, 0.6857], ["O", 0.8206, 0.1063, 0.8022], ["O", 0.5645, 0.0664, 0.7929], ["Zr", 0.1766, 0.0499, 0.6679], ["O", 0.0159, 0.0056, 0.9611], ["O", 0.0716, 0.6104, 0.7512], ["O", 0.0075, 0.9968, 0.6397], ["O", 0.8929, 0.664, 0.9072], ["O", 0.2277, 0.873, 0.7957], ["O", 0.5023, 0.4617, 0.7371], ["Dy", 0.2644, 0.605, 0.758], ["O", 0.2954, 0.6613, 0.6382], ["Zr", 0.1649, 0.454, 0.9357], ["Zr", 0.616, 0.9698, 0.8757], ["Dy", 0.7704, 0.7757, 0.8804], ["O", 0.3422, 0.5121, 0.8469], ["O", 0.9861, 0.4863, 0.6395], ["Zr", 0.8847, 0.5219, 0.7707], ["O", 0.2774, 0.9539, 0.8469], ["O", 0.4848, 0.7277, 0.7393], ["O", 0.3854, 0.2909, 0.9082], ["O", 0.309, 0.5089, 0.6958], ["O", 0.1607, 0.8274, 0.9607], ["O", 0.7095, 0.8322, 0.7983], ["O", 0.502, 0.086, 0.9074], ["Dy", 0.2715, 0.6483, 0.8741], ["Zr", 0.7117, 0.5133, 0.9358], ["O", 0.3025, 0.2642, 0.8562], ["Zr", 0.004, 0.8324, 0.9348], ["Zr", 0.8412, 0.8255, 0.6624], ["O", 0.3325, 0.9985, 0.6859], ["O", 0.5772, 0.0962, 0.8479], ["O", 0.06, 0.2255, 0.9231], ["O", 0.6659, 0.3406, 0.9629]]}, "structure_after_r2scan": {"lattice_angstrom": [[9.567, 5.524, 0.0], [-9.567, 5.524, 0.0], [0.0, 0.0, 46.903]], "sites_fractional": [["Ga", 0.9947, 0.4991, 0.5997], ["Ga", 0.1622, 0.836, 0.5988], ["Ga", 0.9974, 0.0002, 0.5996], ["Ga", 0.1633, 0.334, 0.599], ["Ga", 0.326, 0.6643, 0.5985], ["Ga", 0.3269, 0.163, 0.5952], ["Ga", 0.4964, 0.5038, 0.5981], ["Ga", 0.6663, 0.8337, 0.5978], ["Ga", 0.4958, 0.9983, 0.5971], ["Ga", 0.6635, 0.3321, 0.5962], ["Ga", 0.8293, 0.6663, 0.5984], ["Ga", 0.8299, 0.1695, 0.5987], ["N", 0.1602, 0.6672, 0.5852], ["N", 0.3304, 0.9982, 0.5835], ["N", 0.1608, 0.1668, 0.5846], ["N", 0.3291, 0.5007, 0.5846], ["N", 0.4961, 0.8296, 0.5849], ["N", 0.4958, 0.3342, 0.5843], ["N", 0.6634, 0.667, 0.5842], ["N", 0.8332, 0.0033, 0.585], ["N", 0.6618, 0.1648, 0.5837], ["N", 0.8307, 0.5005, 0.5847], ["N", 0.9966, 0.8344, 0.5847], ["N", 0.9968, 0.3343, 0.5849], ["Ga", 0.1654, 0.6667, 0.5435], ["Ga", 0.333, 0.9992, 0.5424], ["Ga", 0.1648, 0.1667, 0.543], ["Ga", 0.3327, 0.5001, 0.5431], ["Ga", 0.4994, 0.8322, 0.5431], ["Ga", 0.4997, 0.334, 0.5427], ["Ga", 0.6664, 0.6667, 0.5429], ["Ga", 0.834, 0.001, 0.5434], ["Ga", 0.6663, 0.1662, 0.5426], ["Ga", 0.834, 0.5008, 0.5431], ["Ga", 0.9998, 0.8338, 0.5433], ["Ga", 0.9996, 0.3336, 0.5434], ["N", 0.0, 0.5, 0.5292], ["N", 0.1667, 0.8333, 0.5292], ["N", 0.0, 0.0, 0.5292], ["N", 0.1667, 0.3333, 0.5292], ["N", 0.3333, 0.6667, 0.5292], ["N", 0.3333, 0.1667, 0.5292], ["N", 0.5, 0.5, 0.5292], ["N", 0.6667, 0.8333, 0.5292], ["N", 0.5, 0.0, 0.5292], ["N", 0.6667, 0.3333, 0.5292], ["N", 0.8333, 0.6667, 0.5292], ["N", 0.8333, 0.1667, 0.5292], ["Ga", 0.0, 0.5, 0.4875], ["Ga", 0.1667, 0.8333, 0.4875], ["Ga", 0.0, 0.0, 0.4875], ["Ga", 0.1667, 0.3333, 0.4875], ["Ga", 0.3333, 0.6667, 0.4875], ["Ga", 0.3333, 0.1667, 0.4875], ["Ga", 0.5, 0.5, 0.4875], ["Ga", 0.6667, 0.8333, 0.4875], ["Ga", 0.5, 0.0, 0.4875], ["Ga", 0.6667, 0.3333, 0.4875], ["Ga", 0.8333, 0.6667, 0.4875], ["Ga", 0.8333, 0.1667, 0.4875], ["N", 0.1667, 0.6667, 0.4738], ["N", 0.3333, 1.0, 0.4738], ["N", 0.1667, 0.1667, 0.4738], ["N", 0.3333, 0.5, 0.4738], ["N", 0.5, 0.8333, 0.4738], ["N", 0.5, 0.3333, 0.4738], ["N", 0.6667, 0.6667, 0.4738], ["N", 0.8333, 1.0, 0.4738], ["N", 0.6667, 0.1667, 0.4738], ["N", 0.8333, 0.5, 0.4738], ["N", 0.0, 0.8333, 0.4738], ["N", 1.0, 0.3333, 0.4738], ["Ga", 0.1667, 0.6667, 0.4321], ["Ga", 0.3333, 1.0, 0.4321], ["Ga", 0.1667, 0.1667, 0.4321], ["Ga", 0.3333, 0.5, 0.4321], ["Ga", 0.5, 0.8333, 0.4321], ["Ga", 0.5, 0.3333, 0.4321], ["Ga", 0.6667, 0.6667, 0.4321], ["Ga", 0.8333, 1.0, 0.4321], ["Ga", 0.6667, 0.1667, 0.4321], ["Ga", 0.8333, 0.5, 0.4321], ["Ga", 0.0, 0.8333, 0.4321], ["Ga", 1.0, 0.3333, 0.4321], ["N", 0.0, 0.5, 0.4184], ["N", 0.1667, 0.8333, 0.4184], ["N", 0.0, 0.0, 0.4184], ["N", 0.1667, 0.3333, 0.4184], ["N", 0.3333, 0.6667, 0.4184], ["N", 0.3333, 0.1667, 0.4184], ["N", 0.5, 0.5, 0.4184], ["N", 0.6667, 0.8333, 0.4184], ["N", 0.5, 0.0, 0.4184], ["N", 0.6667, 0.3333, 0.4184], ["N", 0.8333, 0.6667, 0.4184], ["N", 0.8333, 0.1667, 0.4184], ["Ga", 0.0, 0.5, 0.3767], ["Ga", 0.1667, 0.8333, 0.3767], ["Ga", 0.0, 0.0, 0.3767], ["Ga", 0.1667, 0.3333, 0.3767], ["Ga", 0.3333, 0.6667, 0.3767], ["Ga", 0.3333, 0.1667, 0.3767], ["Ga", 0.5, 0.5, 0.3767], ["Ga", 0.6667, 0.8333, 0.3767], ["Ga", 0.5, 0.0, 0.3767], ["Ga", 0.6667, 0.3333, 0.3767], ["Ga", 0.8333, 0.6667, 0.3767], ["Ga", 0.8333, 0.1667, 0.3767], ["N", 0.1667, 0.6667, 0.3631], ["N", 0.3333, 1.0, 0.3631], ["N", 0.1667, 0.1667, 0.3631], ["N", 0.3333, 0.5, 0.3631], ["N", 0.5, 0.8333, 0.3631], ["N", 0.5, 0.3333, 0.3631], ["N", 0.6667, 0.6667, 0.3631], ["N", 0.8333, 1.0, 0.3631], ["N", 0.6667, 0.1667, 0.3631], ["N", 0.8333, 0.5, 0.3631], ["N", 0.0, 0.8333, 0.3631], ["N", 1.0, 0.3333, 0.3631], ["H", 0.3333, 1.0, 0.3413], ["H", 0.1667, 0.1667, 0.3413], ["H", 0.3333, 0.5, 0.3413], ["H", 0.5, 0.8333, 0.3413], ["H", 0.6667, 0.6667, 0.3413], ["H", 0.6667, 0.1667, 0.3413], ["H", 0.8333, 0.5, 0.3413], ["H", 0.0, 0.8333, 0.3413], ["H", 1.0, 0.3333, 0.3413], ["Ga", 0.0064, 0.4977, 0.9987], ["Ga", 0.1682, 0.8313, 0.0002], ["Ga", 0.0053, 0.0018, 0.0008], ["Ga", 0.1768, 0.3334, 0.0011], ["Ga", 0.3362, 0.6638, 0.9987], ["Ga", 0.3373, 0.1636, 0.0007], ["Ga", 0.5059, 0.5025, 0.9993], ["Ga", 0.6717, 0.8357, 0.9979], ["Ga", 0.5037, 0.0012, 0.0003], ["Ga", 0.6676, 0.3349, 0.002], ["Ga", 0.8372, 0.6678, 0.0014], ["Ga", 0.8345, 0.1694, 0.0013], ["N", 0.1708, 0.6659, 0.0129], ["N", 0.3354, 0.9963, 0.0141], ["N", 0.1712, 0.1652, 0.0144], ["N", 0.3405, 0.5024, 0.0141], ["N", 0.5031, 0.833, 0.0124], ["N", 0.5005, 0.3346, 0.014], ["N", 0.6717, 0.6704, 0.0137], ["N", 0.8364, 0.0013, 0.013], ["N", 0.6677, 0.168, 0.0146], ["N", 0.8401, 0.5007, 0.0133], ["N", 0.0038, 0.8344, 0.0139], ["N", 0.0061, 0.3316, 0.0136], ["Ga", 0.1675, 0.6665, 0.0548], ["Ga", 0.3336, 0.9993, 0.0554], ["Ga", 0.1672, 0.1666, 0.0557], ["Ga", 0.3348, 0.5008, 0.0553], ["Ga", 0.5003, 0.8329, 0.0545], ["Ga", 0.4995, 0.3339, 0.0555], ["Ga", 0.6669, 0.6675, 0.0551], ["Ga", 0.8332, 0.9995, 0.055], ["Ga", 0.6664, 0.1665, 0.0559], ["Ga", 0.835, 0.5003, 0.0552], ["Ga", 0.0007, 0.8337, 0.0555], ["Ga", 0.001, 0.3334, 0.0553], ["N", 0.0, 0.5, 0.069], ["N", 0.1667, 0.8333, 0.069], ["N", 0.0, 0.0, 0.069], ["N", 0.1667, 0.3333, 0.069], ["N", 0.3333, 0.6667, 0.069], ["N", 0.3333, 0.1667, 0.069], ["N", 0.5, 0.5, 0.069], ["N", 0.6667, 0.8333, 0.069], ["N", 0.5, 0.0, 0.069], ["N", 0.6667, 0.3333, 0.069], ["N", 0.8333, 0.6667, 0.069], ["N", 0.8333, 0.1667, 0.069], ["Ga", 0.0, 0.5, 0.1107], ["Ga", 0.1667, 0.8333, 0.1107], ["Ga", 0.0, 0.0, 0.1107], ["Ga", 0.1667, 0.3333, 0.1107], ["Ga", 0.3333, 0.6667, 0.1107], ["Ga", 0.3333, 0.1667, 0.1107], ["Ga", 0.5, 0.5, 0.1107], ["Ga", 0.6667, 0.8333, 0.1107], ["Ga", 0.5, 0.0, 0.1107], ["Ga", 0.6667, 0.3333, 0.1107], ["Ga", 0.8333, 0.6667, 0.1107], ["Ga", 0.8333, 0.1667, 0.1107], ["N", 0.1667, 0.6667, 0.1244], ["N", 0.3333, 1.0, 0.1244], ["N", 0.1667, 0.1667, 0.1244], ["N", 0.3333, 0.5, 0.1244], ["N", 0.5, 0.8333, 0.1244], ["N", 0.5, 0.3333, 0.1244], ["N", 0.6667, 0.6667, 0.1244], ["N", 0.8333, 1.0, 0.1244], ["N", 0.6667, 0.1667, 0.1244], ["N", 0.8333, 0.5, 0.1244], ["N", 0.0, 0.8333, 0.1244], ["N", 1.0, 0.3333, 0.1244], ["Ga", 0.1667, 0.6667, 0.1661], ["Ga", 0.3333, 1.0, 0.1661], ["Ga", 0.1667, 0.1667, 0.1661], ["Ga", 0.3333, 0.5, 0.1661], ["Ga", 0.5, 0.8333, 0.1661], ["Ga", 0.5, 0.3333, 0.1661], ["Ga", 0.6667, 0.6667, 0.1661], ["Ga", 0.8333, 1.0, 0.1661], ["Ga", 0.6667, 0.1667, 0.1661], ["Ga", 0.8333, 0.5, 0.1661], ["Ga", 0.0, 0.8333, 0.1661], ["Ga", 1.0, 0.3333, 0.1661], ["N", 0.0, 0.5, 0.1798], ["N", 0.1667, 0.8333, 0.1798], ["N", 0.0, 0.0, 0.1798], ["N", 0.1667, 0.3333, 0.1798], ["N", 0.3333, 0.6667, 0.1798], ["N", 0.3333, 0.1667, 0.1798], ["N", 0.5, 0.5, 0.1798], ["N", 0.6667, 0.8333, 0.1798], ["N", 0.5, 0.0, 0.1798], ["N", 0.6667, 0.3333, 0.1798], ["N", 0.8333, 0.6667, 0.1798], ["N", 0.8333, 0.1667, 0.1798], ["Ga", 0.0, 0.5, 0.2215], ["Ga", 0.1667, 0.8333, 0.2215], ["Ga", 0.0, 0.0, 0.2215], ["Ga", 0.1667, 0.3333, 0.2215], ["Ga", 0.3333, 0.6667, 0.2215], ["Ga", 0.3333, 0.1667, 0.2215], ["Ga", 0.5, 0.5, 0.2215], ["Ga", 0.6667, 0.8333, 0.2215], ["Ga", 0.5, 0.0, 0.2215], ["Ga", 0.6667, 0.3333, 0.2215], ["Ga", 0.8333, 0.6667, 0.2215], ["Ga", 0.8333, 0.1667, 0.2215], ["N", 0.1667, 0.6667, 0.2351], ["N", 0.3333, 1.0, 0.2351], ["N", 0.1667, 0.1667, 0.2351], ["N", 0.3333, 0.5, 0.2351], ["N", 0.5, 0.8333, 0.2351], ["N", 0.5, 0.3333, 0.2351], ["N", 0.6667, 0.6667, 0.2351], ["N", 0.8333, 1.0, 0.2351], ["N", 0.6667, 0.1667, 0.2351], ["N", 0.8333, 0.5, 0.2351], ["N", 0.0, 0.8333, 0.2351], ["N", 1.0, 0.3333, 0.2351], ["H", 0.3333, 1.0, 0.2569], ["H", 0.1667, 0.1667, 0.2569], ["H", 0.3333, 0.5, 0.2569], ["H", 0.5, 0.8333, 0.2569], ["H", 0.6667, 0.6667, 0.2569], ["H", 0.6667, 0.1667, 0.2569], ["H", 0.8333, 0.5, 0.2569], ["H", 0.0, 0.8333, 0.2569], ["H", 1.0, 0.3333, 0.2569], ["O", 0.0799, 0.4829, 0.8989], ["Zr", 0.8689, 0.0567, 0.9345], ["Zr", 0.6976, 0.5221, 0.715], ["O", 0.8664, 0.5361, 0.6923], ["Dy", 0.9141, 0.5011, 0.8812], ["O", 0.588, 0.8057, 0.9007], ["O", 0.3803, 0.1754, 0.7425], ["O", 0.8595, 0.6538, 0.7404], ["O", 0.8983, 0.3563, 0.7858], ["O", 0.8215, 0.6801, 0.6368], ["O", 0.7418, 0.3754, 0.9126], ["O", 0.0592, 0.1813, 0.8136], ["O", 0.5482, 0.5329, 0.9604], ["Zr", 0.0688, 0.8081, 0.8281], ["Dy", 0.398, 0.1452, 0.8713], ["O", 0.7954, 0.3824, 0.844], ["Zr", 0.803, 0.3588, 0.6667], ["O", 0.7463, 0.0992, 0.9083], ["Zr", 0.4002, 0.9241, 0.8178], ["Zr", 0.2625, 0.3161, 0.8168], ["O", 0.0855, 0.662, 0.8534], ["Zr", 0.6773, 0.4825, 0.8296], ["O", 0.6076, 0.5796, 0.9082], ["O", 0.3286, 0.1378, 0.9621], ["O", 0.1211, 0.1494, 0.7579], ["O", 0.8374, 0.0976, 0.7462], ["O", 0.4018, 0.7672, 0.792], ["Zr", 0.3333, 0.9399, 0.9338], ["O", 0.6189, 0.6162, 0.8501], ["O", 0.9305, 0.8496, 0.8484], ["Dy", 0.5044, 0.6704, 0.8167], ["Dy", 0.2566, 0.297, 0.7219], ["Zr", 0.4887, 0.6708, 0.7013], ["O", 0.3428, 0.5351, 0.9074], ["O", 0.4889, 0.4933, 0.6374], ["O", 0.3244, 0.8009, 0.908], ["O", 0.4883, 0.9711, 0.6363], ["O", 0.8756, 0.6167, 0.808], ["O", 0.5062, 0.4722, 0.8026], ["Zr", 0.6638, 0.1922, 0.9354], ["Zr", 0.9224, 0.163, 0.7068], ["Zr", 0.6628, 0.0014, 0.6599], ["O", 0.082, 0.138, 0.6948], ["O", 0.8495, 0.6728, 0.9615], ["O", 0.187, 0.9886, 0.9153], ["Zr", 0.1872, 0.017, 0.7694], ["Zr", 0.7273, 0.2206, 0.8145], ["Dy", 0.6224, 0.9429, 0.7641], ["O", 0.3336, 0.1993, 0.7962], ["O", 0.8973, 0.9153, 0.9132], ["O", 0.685, 0.1604, 0.6882], ["O", 0.1731, 0.6779, 0.6895], ["O", 0.4882, 0.828, 0.6816], ["O", 0.6899, 0.3859, 0.7472], ["O", 0.7543, 0.9543, 0.856], ["O", 0.808, 0.1641, 0.962], ["Zr", 0.3109, 0.8273, 0.6611], ["Zr", 0.4791, 0.3298, 0.6539], ["O", 0.3404, 0.6379, 0.9592], ["O", 0.2223, 0.3373, 0.9627], ["Zr", 0.5137, 0.674, 0.9354], ["O", 0.6075, 0.3444, 0.6891], ["O", 0.1525, 0.8928, 0.7369], ["O", 0.4493, 0.8118, 0.8483], ["O", 0.3396, 0.2326, 0.6861], ["Zr", 0.1474, 0.4793, 0.6632], ["O", 0.5061, 0.018, 0.9607], ["Zr", 0.489, 0.1295, 0.7106], ["Zr", 0.5035, 0.3383, 0.7692], ["Zr", 0.8777, 0.9656, 0.8183], ["Zr", 0.0004, 0.2403, 0.7732], ["O", 0.5579, 0.3662, 0.8622], ["O", 0.6701, 0.6694, 0.6922], ["O", 0.6942, 0.8562, 0.6369], ["O", 0.6482, 0.3428, 0.7987], ["O", 0.1625, 0.3514, 0.6378], ["O", 0.0177, 0.9241, 0.7972], ["Zr", 0.433, 0.4497, 0.8771], ["Zr", 0.0421, 0.7206, 0.7141], ["O", 0.183, 0.8668, 0.6377], ["O", 0.7973, 0.1721, 0.6373], ["O", 0.6526, 0.3306, 0.6357], ["O", 0.6749, 0.8441, 0.9581], ["O", 0.2245, 0.4338, 0.786], ["O", 0.3202, 0.1609, 0.6346], ["Zr", 0.2216, 0.1847, 0.9351], ["O", 0.034, 0.4788, 0.9609], ["O", 0.5214, 0.0143, 0.7346], ["O", 0.0113, 0.8517, 0.6858], ["O", 0.0761, 0.3334, 0.735], ["O", 0.7967, 0.9749, 0.6866], ["O", 0.9655, 0.339, 0.6846], ["O", 0.811, 0.1026, 0.8021], ["O", 0.5542, 0.0624, 0.7929], ["Zr", 0.1726, 0.0443, 0.6679], ["O", 0.0113, 0.005, 0.9608], ["O", 0.0632, 0.6048, 0.7511], ["O", 0.0049, 0.9922, 0.6396], ["O", 0.8856, 0.6638, 0.9068], ["O", 0.219, 0.8674, 0.7955], ["O", 0.4962, 0.4599, 0.7362], ["Dy", 0.2604, 0.6108, 0.7598], ["O", 0.2874, 0.6542, 0.6378], ["Zr", 0.1571, 0.4517, 0.9355], ["Zr", 0.6043, 0.9661, 0.8762], ["Dy", 0.7624, 0.7748, 0.8805], ["O", 0.3339, 0.5113, 0.8467], ["O", 0.9789, 0.4796, 0.6393], ["Zr", 0.8761, 0.519, 0.7708], ["O", 0.2671, 0.9534, 0.8465], ["O", 0.4759, 0.7245, 0.7402], ["O", 0.3732, 0.2887, 0.9081], ["O", 0.3028, 0.5001, 0.6953], ["O", 0.157, 0.8272, 0.9602], ["O", 0.7032, 0.8298, 0.798], ["O", 0.4959, 0.0905, 0.9078], ["Dy", 0.2632, 0.6456, 0.8737], ["Zr", 0.706, 0.5135, 0.9356], ["O", 0.2932, 0.2636, 0.8561], ["Zr", 0.9985, 0.8317, 0.9344], ["Zr", 0.8358, 0.8209, 0.6626], ["O", 0.3291, 0.993, 0.6857], ["O", 0.5649, 0.0917, 0.8481], ["O", 0.0511, 0.223, 0.9232], ["O", 0.6609, 0.3414, 0.9629]]}, "definitions": "The barrier for holes is the channel's valence edge less the insulator's, and that for electrons is the insulator's conduction edge less the channel's. By our own rule, the glass's valence edge passes over one filled level for every 20 anions, which in oxides usually puts it 0.2 to 0.7 eV under the highest, and with nitrogen can put it further. Its conduction edge passes over up to as many empty levels that are spread over fewer than ten atoms.", "run_times": ["r²SCAN and HSE06 on the channel's crystal in our DFT code (4 atoms): 11 s on 16 vCPUs (Intel Xeon).", "melt, quench and vibrations of the glass with PET-MAD, 6 runs (87 atoms): 857 to 2,019 s each on 4 vCPUs (AMD EPYC, Intel Xeon).", "r²SCAN relaxation of the glass in our DFT code, 6 runs (87 atoms): 115 to 360 s each on 16 vCPUs (AMD EPYC, Intel Xeon).", "levels of the glass in our DFT code, once with HSE06 and twice with dielectric-dependent PBE0, 6 runs (87 atoms): 137 to 393 s each on 16 vCPUs (AMD EPYC, Intel Xeon).", "melt and quench of the insulator on the channel with PET-MAD, 10 runs (293 atoms): 800 to 1,770 s each on 16 vCPUs (AMD EPYC, Intel Xeon).", "r²SCAN relaxation of the stack in our DFT code, 10 runs (383 atoms): 361 to 1,675 s each on 16 vCPUs (AMD EPYC, Intel Xeon)."]}